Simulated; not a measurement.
{"formula": "Sc2RhGe2", "space_group": "P4/mbm", "property": "optical response and colour of a metal", "method": {"name": "r²SCAN", "program": "dft", "known_error": "In our tests on 21 metals, its reflectance near 633 nm missed the measured one by 4 percentage points in the median, but by 19 to 28 in copper, TiN and AuAl₂, and in an earlier test by 38 in VN."}, "notes": ["The spectrum is that of independent particles, without local fields or spin–orbit coupling. The free electrons' damping isn't calculated, but taken as 0.1 eV. The transitions between bands are smeared by 0.1 eV, and their lifetimes, which would smooth peaks and dips, are left out.", "A reflectance is a flat surface's at normal incidence, and the colour is that of its mirror reflection in daylight. They and ε are means over polarisations. The film is free-standing and has that mean ε, and the sunlight is AM1.5G. The sphere is far smaller than the wavelength, and a value for a range is a mean over photon energy. The dip is the lowest clear local minimum from 390 to 750 nm, and its place is only rough.", "The lowest plasmon is taken as the first energy at which ε₁ rises through zero with an ε₂ under 2, or under 5 if that zero is sharp. The strongest peak of energy loss can lie far higher. Over 8 eV ε₁ often grazes zero, so the plasmon can be many eV wide, and another zero could have counted. Its energy hasn't been tested against measurement."], "structure": {"cell": {"a": 6.484, "c": 4.135}, "sites": [["Sc", "4g", 0.1712, 0.6712, 0], ["Rh", "2b", 0, 0, 0.5], ["Ge", "4h", 0.3623, 0.8623, 0.5]], "relaxed_in": "r²SCAN", "starting_structure": "a calculated one from the Open Quantum Materials Database"}, "values": {"unscreened_plasma_energy_of_free_electrons_eV": 3.19, "least_unscreened_plasma_energy_over_polarisations_eV": 2.87, "polarisation_of_plasmon_and_onset": "along c", "lowest_plasmon_eV": 15.85, "interband_onset_eV": null, "reflectance_percent": {"450 nm": 51, "550 nm": 45, "633 nm": 46, "650 nm": 46}, "permittivity_at_633_nm": {"ε1": 11, "ε2": 16}, "dip_in_reflectance": {"wavelength_nm": 530, "reflectance_percent": 45}, "interband_ε2": {"0.5 eV": 26, "0.75 eV": 19, "1 eV": 19, "1.25 eV": 18, "1.5 eV": 14, "2 eV": 16, "3 eV": 12, "5 eV": 9.8}, "colour_CIELAB": {"L*": 73, "a*": 3, "b*": -5, "C*": 5}, "sunlight_absorbed_by_an_opaque_piece_percent": 51, "daylight_through_a_10_nm_film_percent": 23, "width_of_hyperbolic_range_eV": 0.0, "absorption_of_a_small_sphere_in_water_um2_per_um3": {"400 to 700 nm": 12, "700 to 1350 nm": 5.6}, "mean_interband_ε2_from_800_to_2500_nm": 18}, "ground_state": {"method": "r²SCAN", "program": "dft", "energy_above_hull_meV_per_atom": 11, "magnetic_order": "none"}, "notes_on_the_results": {"notes": ["The free electrons' plasma energy is 3.19 eV (2.9 across c and 3.8 along c). The plasmon is given for light polarised along c, where the crystal conducts best. That polarisation's ε₁ first rises through zero at 0.94 eV, but with an ε₂ of 23 that is too damped to count as a plasmon. The lowest zero that is sharp, or has little loss, is the plasmon at 15.85 eV.", "Up to 8 eV, the mean ε₂ of the transitions between bands has a local peak of 23 at 2.6 eV. For light polarised along c, the ε₂ of the transitions between bands is already over 1 at 0.3 eV, the lowest energy that is looked at, so no onset is given. A clear window, in which it stays under 1 just above the plasmon, is looked for only where the plasmon lies under 5 eV.", "At 633 nm, depending on the polarisation, it reflects 49% across c and 42% along c, a contrast of 7 points.", "The absorption of a small sphere of it in water has no strong, clear peak between 0.5 and 5 eV, but rises to 48 μm² per μm³ by 5 eV. The sphere's plasmon needs ε₁ near −3.5 and a small ε₂.", "From 2.65 eV to 3.78 eV, ε₁ is negative for one polarisation and positive for another, and that is the widest of several such stretches. But to count as hyperbolic it has to be larger in size than ε₂ in both, and no such range is 0.05 eV wide. Within that stretch it comes nearest at 2.92 eV, where ε is −6.3 + 17i across c and 6.3 + 6.6i along c."]}, "run_times": {"this_property": ["r²SCAN single point with independent-particle optics (10 atoms, 350 k-points, 175-point k-mesh for the optics, 150 bands, k·p interpolation between the k-points): 64 s on 4 vCPUs (AMD EPYC)."]}}